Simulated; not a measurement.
{"formula": "Zr3Zn2Al4", "space_group": "C2/m", "property": "electric field gradients and quadrupole couplings", "method": {"name": "r²SCAN", "program": "dft", "known_error": "In our tests on 74 crystals, 83 quadrupole couplings of various elements lay typically 10% from the measured ones, and within 25% four times in five, though small ones can be far off."}, "notes": ["The gradients are for atoms at rest. Vzz is the tensor's principal value of largest size. A coupling is the size of eQVzz/h, for the isotope's tabulated quadrupole moment Q (Stone, IAEA, INDC(NDS)-0833, 2021). A site's number counts its element's sites in the structure's order."], "caution": "Some of these results are doubtful; see the notes after them.", "structure": {"cell": {"a": 9.91, "b": 4.349, "c": 8.187, "beta": 116.18}, "sites": [["Zr", "2a", 0, 0, 0], ["Zr", "4i", 0.3357, 0, 0.3325], ["Zn", "4i", 0.385, 0, 0.7174], ["Al", "4i", 0.0585, 0, 0.388], ["Al", "4i", 0.2781, 0, 0.9402]], "relaxed_in": "r²SCAN", "starting_structure": "a calculated one from the Alexandria database"}, "values": {"sites": {"Zr1": {"Vzz_1e21_V_per_m2": -11.1, "asymmetry": 0.03, "isotope": "91Zr", "quadrupole_coupling_size_MHz": 47.4, "highest_NQR_line_MHz": 14.2}, "Zr2": {"Vzz_1e21_V_per_m2": -11.2, "asymmetry": 0.03, "isotope": "91Zr", "quadrupole_coupling_size_MHz": 47.9, "highest_NQR_line_MHz": 14.4}, "Zn": {"Vzz_1e21_V_per_m2": 2.92, "asymmetry": 0.03, "isotope": "67Zn", "quadrupole_coupling_size_MHz": 8.6, "highest_NQR_line_MHz": 2.58}, "Al1": {"Vzz_1e21_V_per_m2": 2.06, "asymmetry": 0.13, "Vzz_axis": "at 89° to its shortest bond (to Zn)", "isotope": "27Al", "quadrupole_coupling_size_MHz": 7.3, "highest_NQR_line_MHz": 2.18}, "Al2": {"Vzz_1e21_V_per_m2": 1.8, "asymmetry": 0.07, "Vzz_axis": "at 89° to its shortest bond (to Zn)", "isotope": "27Al", "quadrupole_coupling_size_MHz": 6.39, "highest_NQR_line_MHz": 1.92}}}, "ground_state": {"method": "r²SCAN", "program": "dft", "energy_above_hull_meV_per_atom": 40, "magnetic_order": "none"}, "notes_on_the_results": {"notes": ["By Löwdin's projections, Al1's p orbital along the axis of Vzz holds 0.85 electrons, and the two across it 0.93 each on average; Al2's p orbital along the axis of Vzz holds 0.85 electrons, and the two across it 0.87 each on average. These counts move charge from anions to cations, so they compare only between sites with like neighbours, and to about 0.03 electron. In our tests an imbalance of under 0.2 electron followed the gradient poorly.", "At Zr1, Zr2 and Zn, a coarser mesh of k-points may change the gradient by up to a quarter, or by 0.04 × 10²¹ V/m² where it is small."]}, "run_times": {"this_property": ["r²SCAN single point with electric field gradients, 2 runs (9 atoms): 11 s (1,344 k-points) and 19 s (2,800 k-points) on 16 vCPUs (AMD EPYC).", "r²SCAN single point (9 atoms, 576 k-points): 10 s on 16 vCPUs (AMD EPYC).", "Together these used 11 vCPU-minutes."]}}